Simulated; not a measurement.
{"property": "migration barrier of a dopant or an impurity", "host": "BN", "host_structure": "zinc-blende", "guest": "Li", "defect": "interstitial Li", "charge": 1, "unpaired_electrons": 0, "choice_of_charge": "Only this charge was tried. It needn't be the stable one at a given Fermi level.", "definition": "The highest point of the lowest path that was found on which the guest can travel without end in at least one direction, counted from the defect's lowest form (a form is a relaxed local minimum), at a fixed charge and spin. As for diffusion in equilibrium, the path needn't pass through that form, though a guest that starts there has to get out of it first. The guest may take a host atom's site while that atom stays beside it (within 3.3 Å for the lowest form, unless the path has a lower one, and about 4.7 Å on the way, or 0.3 Å more in the larger cell). It leaves out the energy to form the defect, and any trapping at others.", "method": "Plane-wave PAW DFT in our DFT code, on the host's r²SCAN lattice, with the supercell fixed and all atoms free. Forms were relaxed from many starts and joined by climbing-image elastic bands, in r²SCAN at 420 eV, in 128 sites with one mean-value k-point. The search then went on from its low forms and hops in 432 sites with the Γ point. In all it took 62 relaxations and 28 bands in r²SCAN. r²SCAN's barrier is from single points on the deciding structures, at 520 eV with one mean-value k-point. HSE06's adds to each of those the change from r²SCAN to HSE06 in the 128-site cell, where both relaxed the forms and the bands. HSE06 had no search of its own. The barrier has no spin polarisation. Single points at 420 eV, with the searches' k-points, then tested the lowest form and the highest saddle against r²SCAN's triplet and, if that lay under 2.5 eV above, against a start with opposite spins. Warnings about magnetism can come from those. A charged cell has a uniform background, and no correction, which would nearly cancel in a barrier. There is no zero-point, thermal, spin–orbit or added dispersion term.", "known_errors": "Against measured barriers of interstitials, r²SCAN missed 13 in covalent semiconductors, mostly silicon, by 0.11 eV on average (at worst 0.75 too low); 5 of H, Li and He in TiO₂, SnO₂ and In₂O₃ by 0.42 eV on average (at worst 1.15 too low); and 10 loosely measured ones, most in nitrides, by 0.43 eV on average (at worst 1.15 too low). HSE06 did about as well. None was of a halogen or in HfO₂, ZrO₂ or Al₂O₃, and a measured barrier can include trapping or be along a harder direction. The search can miss a lower form or path. A second one, with other random starts and twice the effort, moved 3 of 97 barriers by over 0.1 eV. VASP, on the same structures, came within 0.02 eV of 18 r²SCAN barriers of closed-shell defects in hosts with a gap, on average, and 0.11 at worst.", "migration_barrier_eV": {"r2SCAN": 1.78, "HSE06": 1.78}, "r2SCAN_barrier_is_for_travel": "in all three dimensions", "directions": {"about": "These are r²SCAN's as relaxed, and those by extent count from form A. Directions and planes are in the conventional cell, and stand for their equivalents, which together may span more dimensions than one path does. All but the lowest had a lighter search, and so are upper bounds.", "r2SCAN_barriers_by_extent_of_travel_eV": {"in all three dimensions": 1.78}}, "path": {"about": "Structures and energies here are r²SCAN's as relaxed, before the final single points, and energies count from form A. A letter stands for all of a form's copies by symmetry, and a hop may be taken either way. Up to five of the lowest forms are listed, with those on the path. Other atoms than those named may lie well off their sites.", "forms": {"A": {"r2SCAN_energy_eV": 0.0, "is": "Li between the sites. Nearest to the guest are 4 N at 1.62 Å and 6 B at 1.90 Å."}, "B": {"r2SCAN_energy_eV": 0.34, "is": "Li between the sites. Nearest to the guest are 4 B at 1.69 to 1.70 Å and 6 N at 1.83 Å."}}, "hops": [{"hop": 1, "between": ["A", "B"], "largest_moves": "Li by 1.6 Å", "r2SCAN_energies_along_it_eV": [0.0, 0.82, 1.78, 1.01, 0.34], "is_the_highest": true}], "a_sequence_of_hops_that_repeats": [1, 1], "at_the_highest_saddle": "Nearest to the guest are 3 N at 1.59 Å and 3 B at 1.68 Å."}, "r2SCAN_as_relaxed_by_sites_in_the_supercell_eV": {"128": 1.8, "432": 1.78, "128, for the larger cell's form and saddle": 1.8}, "structures": {"about": "The cells are the host's r²SCAN ones. The atoms are those within 4.5 Å of the guest, in Å from it, as r²SCAN relaxed them. The saddle needn't lie beside the lowest form.", "space_group": "F-43m (216)", "conventional_cell_ang": [[3.61, 0.0, 0.0], [0.0, 3.61, 0.0], [0.0, 0.0, 3.61]], "supercell_ang": [[0.0, 10.829, 10.829], [10.829, 0.0, 10.829], [10.829, 10.829, 0.0]], "lowest_form": ["Li 0.00 0.00 0.00", "N -0.93 -0.93 0.93", "N 0.93 0.93 0.93", "N -0.93 0.93 -0.93", "N 0.93 -0.93 -0.93", "B 0.00 0.00 1.90", "B 0.00 -1.90 0.00", "B -1.90 0.00 0.00", "B 0.00 1.90 0.00", "B 0.00 0.00 -1.90", "B 1.90 0.00 0.00", "N 0.91 -0.91 2.72", "N -0.91 0.91 2.72", "N -0.91 -2.72 -0.91", "N -0.91 2.72 0.91", "N 0.91 -2.72 0.91", "N -2.72 0.91 0.91", "N -2.72 -0.91 -0.91", "N -0.91 -0.91 -2.72", "N 2.72 -0.91 0.91", "N 0.91 2.72 -0.91", "N 2.72 0.91 -0.91", "N 0.91 0.91 -2.72", "B -1.81 1.81 1.81", "B -1.81 -1.81 -1.81", "B 1.81 -1.81 1.81", "B 1.81 1.81 -1.81", "B -1.83 -1.83 1.83", "B 1.83 1.83 1.83", "B 1.83 -1.83 -1.83", "B -1.83 1.83 -1.83", "N -0.91 -2.71 2.71", "N 2.71 0.91 2.71", "N 0.91 2.71 2.71", "N -2.71 -2.71 0.90", "N -2.71 -0.91 2.71", "N 2.71 -2.71 -0.91", "N 2.71 2.71 0.90", "N 0.91 -2.71 -2.71", "N -2.71 0.91 -2.71", "N -0.91 2.71 -2.71", "N -2.71 2.71 -0.91", "N 2.71 -0.91 -2.71", "B 1.81 0.00 3.62", "B 0.00 -1.81 3.62", "B 0.00 -3.62 1.81", "B -1.81 0.00 3.62", "B -3.62 0.00 1.81", "B -1.81 -3.62 0.00", "B 0.00 1.81 3.62", "B -3.62 -1.81 0.00", "B 0.00 3.62 1.81", "B 3.62 0.00 1.81", "B 1.81 -3.62 0.00", "B -3.62 0.00 -1.81", "B 0.00 -3.62 -1.81", "B -1.81 3.62 0.00", "B 3.62 -1.81 0.00", "B -3.62 1.81 0.00", "B 0.00 -1.81 -3.63", "B 3.62 1.81 0.00", "B -1.81 0.00 -3.63", "B 1.81 3.63 0.00", "B 0.00 3.62 -1.81", "B 3.62 0.00 -1.82", "B 1.81 0.00 -3.63", "B 0.00 1.81 -3.63"], "highest_saddle": ["Li 0.00 0.00 0.00", "N 0.48 0.48 1.44", "N -1.44 0.48 -0.48", "N 0.48 -1.44 -0.48", "B -0.51 -0.51 -1.52", "B 1.52 -0.51 0.51", "B -0.51 1.52 0.51", "N -1.34 -1.34 1.34", "B 1.34 1.34 -1.35", "N 0.43 0.43 -2.26", "N 0.43 2.26 -0.43", "N 2.26 0.43 -0.43", "B -2.29 -0.45 0.45", "B -0.45 -0.45 2.29", "B -0.45 -2.29 0.45", "B -2.30 1.37 -1.37", "B 1.37 -2.30 -1.37", "B 1.37 1.37 2.30", "N 2.30 -1.39 1.39", "N -1.39 -1.39 -2.30", "N -1.39 2.30 1.39", "N 2.26 -1.37 -2.26", "N 2.26 2.26 1.37", "N -1.37 2.26 -2.26", "N 0.45 -1.36 3.17", "N 0.45 -3.17 1.36", "N -3.17 -1.36 -0.45", "N -3.17 0.45 1.36", "N -1.36 -3.17 -0.45", "N -1.36 0.45 3.17", "B 1.36 3.17 0.47", "B 3.17 1.36 0.47", "B -0.47 3.17 -1.36", "B 1.36 -0.47 -3.17", "B -0.47 1.36 -3.17", "B 3.17 -0.47 -1.36", "B -2.28 1.35 2.28", "B 1.35 -2.28 2.28", "B -2.28 -2.28 -1.35", "N 2.24 2.24 -2.24", "B -2.26 -2.26 2.26", "N 0.45 -3.18 -2.27", "N 2.27 -3.18 -0.45", "N 2.27 0.45 3.18", "N 0.45 2.27 3.18", "N -3.18 2.27 -0.45", "N -3.18 0.45 -2.27", "B 3.19 -2.29 0.45", "B -0.45 -2.29 -3.19", "B -2.29 -0.45 -3.19", "B -2.29 3.19 0.45", "B 3.19 -0.45 2.29", "B -0.45 3.19 2.29", "N -1.37 0.45 -4.06", "N 0.45 -1.37 -4.06", "N 4.06 -1.37 -0.45", "N -1.37 4.06 -0.45", "N 4.06 0.45 1.37", "N 0.45 4.06 1.37", "B -4.08 -0.45 -1.36", "B -4.08 1.36 0.45", "B -0.45 -4.08 -1.36", "B 1.36 -4.08 0.45", "B 1.36 -0.45 4.08", "B -0.45 1.36 4.08"]}, "warnings_in_any_run_including_those_set_aside": {"cutoff_below_recommended": "The cutoff of 420 eV is below the recommended 500 eV.", "neb_end_point": "The last end point has a residual force of 0.0585 eV/Å, so the barrier from this end point is underestimated.", "lost_moment": "An atom or the cell lost its initial magnetic moment."}, "run_times": ["a first look at one charge, with several r²SCAN relaxations side by side, in our DFT code (129 atoms): 63 s on 16 vCPUs (AMD EPYC).", "a stretch of the search, which is many r²SCAN relaxations and elastic bands, in our DFT code, 2 runs (129 to 433 atoms): 497 to 1,668 s each on 16 vCPUs (AMD EPYC).", "r²SCAN single point, in our DFT code, 2 runs (129 atoms): 15 to 17 s each on 16 vCPUs (AMD EPYC).", "r²SCAN single point, at the higher cutoff and on the finer mesh, in our DFT code, 2 runs (433 atoms): 54 to 56 s each on 16 vCPUs (AMD EPYC).", "relaxations in r²SCAN and then in HSE06, in our DFT code (129 atoms): 43 s on 16 vCPUs (AMD EPYC).", "elastic bands in r²SCAN and then in HSE06, with their ends' relaxations, in our DFT code (129 atoms): 169 s on 16 vCPUs (AMD EPYC).", "HSE06 single point, in our DFT code (129 atoms): 36 s on 16 vCPUs (AMD EPYC).", "r²SCAN single points that test a closed shell against spin-polarised states, in our DFT code, 3 runs (129 to 433 atoms): 38 to 136 s each on 16 vCPUs (AMD EPYC)."]}